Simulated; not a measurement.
{"formula": "LiCl", "space_group": "Fm-3m", "property": "the elastic constants, and the bulk, shear and Young's moduli", "method": {"name": "small strains, starting from the crystal as relaxed in r²SCAN", "program": "our DFT code", "run_in": "r²SCAN", "as_run": ["Our DFT code strained the relaxed crystal, in r²SCAN."], "in_general": "The cell is strained slightly along each independent direction, its atoms are relaxed, and the elastic constants are read from the stresses, in the ground state's own method and magnetic order. The moduli are Hill's means for a dense polycrystal at 0 K. They say how a perfect crystal gives at first, and nothing of when it yields or breaks. Our DFT code, VASP or ABINIT gives the forces and stresses, and our own scripts fit the constants to them. Outside our DFT code they also relax the atoms, and they correct VASP's stress for its cutoff."}, "notes": ["Our DFT code strained the relaxed crystal, in r²SCAN."], "structure": {"cell": {"a": 5.113}, "sites": [["Li", "4a", 0, 0, 0], ["Cl", "4b", 0.5, 0.5, 0.5]], "relaxed_in": "r²SCAN", "starting_structure": "a measured one from the Crystallography Open Database"}, "values": {"bulk_modulus_in_GPa": 35, "shear_modulus_in_GPa": 24, "Young's_modulus_in_GPa": 58}, "notes_on_the_results": {"notes": ["Elastic constants in GPa (atoms relaxed under strains of about 1%): C₁₁ = 60.8, C₁₂ = 21.9, C₄₄ = 27.4.", "A polycrystal, by Hill's mean: bulk modulus 34.8 GPa, shear modulus 23.9 GPa, Young's modulus 58.3 GPa, Poisson's ratio 0.22."]}, "run_times": {"this_calculation": ["Our DFT code, r²SCAN relaxation in a fixed cell for the elastic constants, 2 runs (2 atoms, 8×8×8 k-mesh, 1 step): 2 to 5 s each on 4 vCPUs (Intel Xeon)."]}}